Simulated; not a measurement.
{"formula": "VCuGa2", "space_group": "P4/mmm", "property": "magnetic ground state among collinear orders", "method": {"name": "r²SCAN", "program": "dft", "known_error": "On metals of V to Ni other than oxides and halides in our tests, it told rightly whether a magnet has a net moment or is an antiferromagnet in 82 of 96, made strong magnets' net moments 14% too large on average, and gave moments to 13 of 22 that have no magnetic order. Its competing phases and elements may have used any of our builds. Put on one zero, their energies agreed within 0.13 meV per atom in nine of ten, but about one magnetic run in fifty ended in another state."}, "notes": ["The moments are spins alone, and a site's is that within a sphere whose radius is about 0.4 of its atom's shortest bond.", "Plain r²SCAN's moments in the antiferromagnetic metals that we tested were about right where the measured ones are large, but 1 to 2 μB too high where those are about 2 μB or less. Plain r²SCAN also gives moments, small or large, to many metals that have no magnetic order."], "caution": "Some of these results are doubtful; see the notes after them.", "values": {"magnetic_order": "antiferromagnetic", "kind_of_order_is_decided_in_this_method": true, "net_moment_μB_per_formula_unit": 0.0, "site_moments_μB": {"V": [1.17, -1.17]}, "list_of_orders": [{"order": "the ground state's order (spins opposed in all of the V–V pairs at 3.84 Å)", "energy_meV_per_magnetic_atom": -19.8}, {"order": "no moments", "energy_meV_per_magnetic_atom": 0}]}, "structure": {"cell": {"a": 3.865, "c": 3.609}, "sites": [["V", "1a", 0, 0, 0], ["Cu", "1c", 0.5, 0.5, 0], ["Ga", "2e", 0, 0.5, 0.5]], "relaxed_in": "r²SCAN", "starting_structure": "a calculated one from the Alexandria database"}, "ground_state": {"method": "r²SCAN", "program": "dft", "energy_above_hull_meV_per_atom": 23}, "notes_on_the_results": {"notes": ["By their coarse meshes of k-points, the list's energies can be several meV off.", "Spins are parallel out to 3.61 Å, and opposed in all of the V–V pairs at 3.87 Å and in all at 5.29 Å. The spins form alternating (110) layers, 2.7 Å apart. Only some starts reach its moments, and DFT often gives such a metal moments that the real one lacks, so this one's may not be real.", "This is the lowest state found from nine collinear starts. The list's distances and energies, per V, are from rougher runs with fewer k-points, on the structure relaxed from parallel spins. With the two compared states relaxed and with the full k-points, this state lies 26 meV per V below the state without moments."]}}